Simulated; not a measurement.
{"formula": "CaLa2PtO6", "space_group": "P2_1/c", "property": "surface energy and band edges", "of": {"face": "(0 0 1)", "terminations": ["half a plane of O, with CaPt at 0.43 Å, 2 O at 0.90 Å, O at 2.34 Å, 2 La at 2.48 Å, O at 2.61 Å, 2 O at 4.05 Å, CaPt at 4.52 Å, 2 O at 4.98 Å and O at 6.42 Å beneath it as cut", "half a plane of O, with O at 1.41 Å, 2 La at 1.55 Å, O at 1.68 Å, 2 O at 3.12 Å, CaPt at 3.59 Å, 2 O at 4.05 Å, O at 5.50 Å, 2 La at 5.63 Å, O at 5.76 Å, 2 O at 7.21 Å and CaPt at 7.67 Å beneath it as cut"]}, "method": {"name": "r²SCAN on a slab", "program": "dft"}, "notes": ["The cut leaves half of one plane on each side, and a face that ends in a whole plane can have very different values.", "The slab's two sides differ, so its energy and stress are their means, and any pair of numbers is in the order of the terminations.", "The slab is bare and stoichiometric. A learned potential (PET-OMat) chose its cut.", "The values leave out spin–orbit coupling.", "The remaining notes are on the crystal's structure and ground state.", "In our tests on compounds of Rh, Ir, Pd, Pt or Au with oxygen or a halogen, the gap in r²SCAN was typically 30 to 50% narrower than HSE06's, which may itself be too wide."], "caution": "Some of these results are doubtful; see the notes after them.", "values": {"mean_surface_energy_J_per_m2": null, "ionisation_energy_eV": null, "electron_affinity_eV": null}, "structure": {"cell": {"a": 5.689, "b": 5.939, "c": 9.909, "beta": 124.52}, "sites": [["Ca", "2a", 0, 0, 0], ["La", "4e", 0.266, 0.0572, 0.7491], ["Pt", "2d", 0.5, 0, 0.5], ["O", "4e", 0.1575, 0.0417, 0.2663], ["O", "4e", 0.2646, 0.6872, 0.0532], ["O", "4e", 0.3801, 0.2154, 0.0605]], "relaxed_in": "r²SCAN", "starting_structure": "a calculated one from the Alexandria database", "slab": {"atoms": 60, "thickness_A": 24.5, "surface_cell": {"a": 5.69, "b": 5.94, "gamma": 90.0}}}, "ground_state": {"method": "r²SCAN", "program": "dft", "energy_above_hull_meV_per_atom": 0, "magnetic_order": "none"}, "notes_on_the_results": {"notes": ["As cut, the slab has an electric field inside, from a polar cut or from charge that passes between its sides, and it wasn't relaxed. Another termination of this face needn't have one. Such a field tilts a slab's levels, and makes its energy depend on its thickness. So its figures are unreliable, and none is given as a value.", "The cut breaks 14.8 La–O (2.42 to 2.92 Å), 5.9 Ca–O (2.27 to 2.28 Å) and 5.9 Pt–O (2.03 to 2.04 Å) bonds per nm², for the two new faces together."], "on_the_method": {"known_error": "None applies, since it gives no value."}}, "run_times": {"this_property": ["The learned potential PET-OMat, first guess at the structure, which DFT may not use (20 atoms): 6 s on 4 vCPUs (Intel Xeon).", "The learned potential PET-OMat, screening and relaxations of candidate slabs, 4 runs (at most 128 atoms): from 87 s (1 face) to 14 min (14 faces) on 16 vCPUs (AMD EPYC), summing to 19 min.", "r²SCAN relaxation in a fixed cell, 6 runs (cell with vacuum): from 25 s (40 atoms, 6 k-points, 6 steps) to 58 s (60 atoms, 6 k-points, 7 steps) on 16 vCPUs (Intel Xeon), summing to 4.0 min.", "r²SCAN single point, 11 runs: from 12 s (20 atoms, 120 k-points) to 6.1 min (60 atoms, 100 k-points, cell with vacuum) on 16 vCPUs (Intel Xeon), summing to 14 min.", "r²SCAN single point, 5 runs: from 21 s (20 atoms, 48 k-points) to 41 s (40 atoms, 9 k-points, cell with vacuum) on 4 vCPUs (Intel Xeon), summing to 2.7 min.", "r²SCAN single point with band energies, 3 runs (60 atoms, cell with vacuum): from 92 s (16 k-points, bands at 28 k-points) to 3.4 min (20 k-points, bands at 29 k-points) on 16 vCPUs (Intel Xeon), summing to 7.5 min.", "r²SCAN single point with band energies, 2 runs (20 atoms, 36 k-points, bands at 1 k-point): 15 to 16 s each on 4 vCPUs (Intel Xeon).", "HSE06 single point with band energies (20 atoms, 36 k-points, bands at 3 k-points): 34 s on 16 vCPUs (Intel Xeon).", "HSE06 single point, 3 runs (40 atoms, cell with vacuum): from 1.9 min to 2.5 min (both of those: 6 k-points) on 16 vCPUs (Intel Xeon), summing to 6.5 min.", "Together these used 14 vCPU-hours.", "These runs were for 4 cuts of its faces together."]}}